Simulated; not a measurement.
{"formula": "MnAlCrO4", "space_group": "Imma", "property": "lattice thermal conductivity", "of": {"temperature_K": 600}, "method": {"name": "the phonons' Boltzmann equation with three-phonon, four-phonon and isotope scattering but none by spins, and wave-like tunnelling between branches, on forces from r²SCAN+U", "program": "The DFT code, phono3py 4.13 and FourPhonon 1.3, with our own scripts for the force constants", "known_error": "In our test of r²SCAN near 300 K on 44 crystals that are bonded in three dimensions, it lay typically 13% above single crystals' measured values and 50% above polycrystals', and one in ten was off by a factor of 2. None of those was a metal or a magnet, or held hydrogen."}, "notes": ["The conductivity is a mean over directions, for the perfect lattice as it is at 0 K, whether or not that survives to this temperature.", "The force constants were fitted to the forces in 100 randomly displaced supercells, with Born charges found by perturbation theory with PBEsol+U, on the crystal as relaxed in that, with a U of 2.8 eV on Cr and 3.9 eV on Mn.", "The forces are those of the ferrimagnetic state that was calculated, at 0 K. Heat that the spins carry is left out, and so is their scattering of phonons. That scattering would lower the lattice's part, above all where the spins are disordered. In our test at 300 K, MnF₂, MnO and MnTe, and NiO and Fe₂O₃ with a U, came out at 0.7 to 1.4 times their measured conductivities, but Cr₂O₃ at 3.4 times.", "The strongest bonds set the cubic forces' share, which says little of a loosely held atom.", "The carriers' medians are weighted by the heat that each mode carries, and that of the free path needn't be the product of the other two. These medians follow whichever modes still carry the heat, so more scattering can raise them.", "Branches are counted from the lowest at each wavevector.", "The phonons' mesh has 630 wavevectors, and a listed mode's share of the heat is that of all its equivalent wavevectors together. The modes nearest Γ also stand for the longer waves that the mesh misses, so their shares, and those of the lowest frequencies, depend on the mesh.", "Tunnelling between branches is in the conductivity, and is left out of the shares of the heat and of the medians.", "The crystal is taken as perfectly ordered, and any mixing of its elements on one kind of site, as in a solid solution, would usually lower the conductivity, and greatly if their masses differ widely.", "An element's sites are numbered in the order in which the structure lists them.", "The heat capacity and the diffusivity too are the vibrations' alone.", "Wavevectors q are in the reciprocal axes of the conventional cell.", "The remaining notes are on the crystal's structure and ground state.", "A non-collinear magnetic order, of which none was calculated, may be lower.", "In our tests on oxides, the gap in r²SCAN with a U missed measured ones by 0.5 eV on average, and was about as often too wide as too narrow.", "r²SCAN+U can choose the wrong magnetic order, or give one to a crystal that really has none."], "caution": "The crystal's structure or ground state is in some doubt; see the notes after the results.", "structure": {"cell": {"a": 5.796, "b": 5.972, "c": 8.33}, "sites": [["Mn", "4e", 0, 0.25, 0.6295], ["Al", "4c", 0.25, 0.25, 0.25], ["Cr", "4a", 0, 0, 0], ["O", "8h", 0, 0.0374, 0.2394], ["O", "8i", 0.2263, 0.25, 0.0211]], "relaxed_in": "r²SCAN+U (U = 1.7 eV on Mn and 1 eV on Cr)", "starting_structure": "a guess, made by putting other elements into another crystal's structure, and relaxing or resizing it with learned potentials"}, "values": {"conductivity_W_per_m_K": 11, "conductivity_by_axis_W_per_m_K": {"a": 11, "b": 12, "c": 11}, "isotopically_pure_conductivity_W_per_m_K": 11, "conductivity_in_100_nm_grains_W_per_m_K": 7.8, "conductivity_by_axis_within_one_100_nm_grain_W_per_m_K": {"a": 7.8, "b": 8.6, "c": 7.1}, "frequency_below_which_heat_is_carried_in_100_nm_grains_cm-1": {"50%": 116, "90%": 322}, "percent_of_heat_by_the_lowest_three_branches_in_100_nm_grains": 67, "lattice_thermal_diffusivity_mm2_per_s": 3.1, "isochoric_heat_capacity_MJ_per_m3_K": 3.66, "heat_carriers": {"median_free_path_nm": 37, "median_speed_km_per_s": 4.2, "median_lifetime_ps": 7.7, "percent_of_heat_capacity_that_carries_half_the_heat": 0.92}, "frequency_below_which_heat_is_carried_cm-1": {"50%": 96, "90%": 287}, "percent_of_heat_by_frequency_cm-1": {"0 to 50": 19, "50 to 100": 33, "100 to 150": 24, "150 to 200": 4, "200 to 250": 5, "250 to 300": 7, "300 to 350": 3, "350 to 400": 2, "over 400": 4}, "percent_of_heat_by_branch": {"1": 23, "2": 33, "3": 21, "4": 1, "5": 1, "6": 1, "7 to 42": 20}, "modes_that_carry_the_most_heat": [{"branch": 2, "at": "q = (1/9, 0, 0)", "equivalent_wavevectors": 2, "frequency_cm-1": 31, "speed_km_per_s": 4.9, "lifetime_ps": 85, "percent_of_heat": 2.5}, {"branch": 3, "at": "q = (0, 1/7, 0)", "equivalent_wavevectors": 2, "frequency_cm-1": 68, "speed_km_per_s": 8.3, "lifetime_ps": 21, "percent_of_heat": 2.5}, {"branch": 3, "at": "q = (1/9, 0, 1/5)", "equivalent_wavevectors": 4, "frequency_cm-1": 84, "speed_km_per_s": 7.9, "lifetime_ps": 12, "percent_of_heat": 2.1}, {"branch": 3, "at": "q = (1/9, 1/7, 1/5)", "equivalent_wavevectors": 8, "frequency_cm-1": 104, "speed_km_per_s": 7.4, "lifetime_ps": 7.7, "percent_of_heat": 2.0}, {"branch": 2, "at": "q = (0, 1/7, 0)", "equivalent_wavevectors": 2, "frequency_cm-1": 38, "speed_km_per_s": 4.8, "lifetime_ps": 53, "percent_of_heat": 2.0}, {"branch": 3, "at": "q = (1/9, 1/7, 0)", "equivalent_wavevectors": 4, "frequency_cm-1": 78, "speed_km_per_s": 7.6, "lifetime_ps": 13, "percent_of_heat": 2.0}, {"branch": 2, "at": "q = (1/9, 1/7, 1/5)", "equivalent_wavevectors": 8, "frequency_cm-1": 62, "speed_km_per_s": 4.8, "lifetime_ps": 18, "percent_of_heat": 2.0}, {"branch": 3, "at": "q = (1/9, 0, 0)", "equivalent_wavevectors": 2, "frequency_cm-1": 52, "speed_km_per_s": 7.9, "lifetime_ps": 24, "percent_of_heat": 1.9}], "heat_capacity_weighted_anharmonic_linewidth_percent_of_frequency": 1.9, "cubic_forces_at_classical_thermal_displacements_percent_of_harmonic": 20, "four_phonon_percent_of_heat_carrying_phonons_scattering": 7, "tunnelling_percent_of_conductivity": 6}, "ground_state": {"method": "r²SCAN+U", "program": "dft", "energy_above_hull_meV_per_atom": 0, "magnetic_order": "ferrimagnetic", "kind_of_order_is_decided_in_this_method": false}, "notes_on_the_results": {"notes": ["The conductivity would be 7% higher without four-phonon scattering, and unchanged in the relaxation-time approximation.", "Our own correction for the longest sound waves, which phono3py's mesh samples poorly, gives 12% of the conductivity.", "The grains' walls are taken to scatter every phonon. The conductivity in grains includes 0.66 W/(m K) of tunnelling, which was calculated again with the walls' scattering added to the modes' widths. The values by axis within one grain include tunnelling.", "Tunnelling isn't calculated again for the mean values without four-phonon scattering and with one isotope of each element, but is held at 0.66 W/(m K).", "By the fitted force constants, the lowest optical mode at Γ is 195 cm⁻¹, moving the atoms mostly along b, with 90% of its kinetic energy on Mn and 10% on O (10% on O1); and the lowest mode of the waves that double the cell, at q = (1/2, 0, 1/2), is 101 cm⁻¹, moving the atoms mostly along b, with 35% of its kinetic energy on Cr, 30% on O (18% on O2 and 12% on O1) and 26% on Mn. A mode can be low because its atoms are heavy, so these shares needn't show which atom is held most loosely.", "A separate calculation of its harmonic spectrum, by frozen waves, found no imaginary mode at its own wavevectors.", "The remaining notes are on the crystal's structure and ground state.", "The magnetic order is undecided, since the lowest states are too close to rank with confidence.", "The gap depends on the order: in r²SCAN+U and on the same k-points, another state, with opposed spins and no net moment, has a gap that is 0.34 eV wider."]}, "run_times": {"this_property": ["Drawing of randomly displaced supercells: 2 s on 4 vCPUs (AMD EPYC).", "r²SCAN+U single point, 102 runs (spin-polarised): from 11 s (42 atoms, 9 k-points) to 33 s (70 atoms, 9 k-points) on 16 vCPUs, summing to 33 min.", "r²SCAN+U single point, 2 runs (42 atoms, 6 k-points, spin-polarised): 26 to 27 s each on 4 vCPUs (AMD EPYC).", "PBEsol+U single point, 2 runs (14 atoms, spin-polarised): 9 s (4×4×4 k-mesh) and 20 s (300 k-points) on 4 vCPUs (AMD EPYC).", "PBEsol+U relaxation (14 atoms, 4×4×4 k-mesh, spin-polarised, 5 steps): 13 s on 4 vCPUs (AMD EPYC).", "PBEsol+U single point with band energies (14 atoms, 300 k-points, bands at 92 k-points, spin-polarised): 13 s on 16 vCPUs (AMD EPYC).", "PBEsol+U single point with band energies, 3 runs (14 atoms, 300 k-points, spin-polarised): from 18 s (bands at 7 k-points) to 21 s (bands at 28 k-points) on 4 vCPUs (AMD EPYC), summing to 59 s.", "PBEsol+U DFPT permittivity and Born charges with their ground state (14 atoms, 5×5×5 k-mesh, further k-points of its own for the field's response, spin-polarised): 26 s on 16 vCPUs (AMD EPYC).", "phono3py and FourPhonon, phonon Boltzmann transport with three-phonon scattering and randomly sampled four-phonon processes, after a fit of force constants to given forces (14 atoms, 630 three-phonon q-points): 3.9 min on 16 vCPUs (Intel Xeon).", "Together these used 10 vCPU-hours."]}}